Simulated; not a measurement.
{"series": "Core levels after adsorption of compounds of B on Ir(111), with a quarter layer of O in fcc hollows (2×2)", "what_changes": "the ligands", "about": "These values are gathered from the members' own records, and the series may have further members that aren't given here. A pair of members is compared in the methods that have both. The methods disagree on it if two put it in opposite orders, each by more than any stated margin, and it's otherwise too close to tell if one is within that margin. Signs are counted likewise. A percentage is null where the mean size is within the margin. Agreement between methods doesn't show that they're right.", "quantities": [{"quantity": "B 1s binding energy from the Fermi level, in eV", "methods_and_checks": ["Plane-wave PAW DFT in VASP 6.6.1, as the difference of total energies with and without a core hole, corrected on a surface for the hole's periodic images. Each functional takes the same structure, which r²SCAN+rVV10 in our DFT code relaxed, mostly from a learned potential's proposal. Each element's binding energies are tied to one measured line, so the functionals' agreement on their size shows little, and it's their changes between members that test them. The runs have a frozen core, and on our test molecules r²SCAN's 2p shifts of Al, Si, P and S were on average 6 to 7% larger than all-electron PySCF's, by up to 0.6 eV, and some metals' were off by as large a share or more. A small shift whose initial- and final-state parts nearly cancel can be off by a larger one. A member with unlike atoms of an element gives the sort that its note names. Unless the quantity names an element, that atom can be of another element from one member to the next, as the one that binds comes first. Outside metals each face has its own zero, its vacuum level, so a change of binding energy between faces includes that of their potentials, and spectra wouldn't show it as it stands. Members can differ in their site and coverage, and their own records have the known errors."], "members": [{"member": "BH3", "note": "1s of B in BH3, bonded to 3 H, and to 3 Ir of the surface; its sort is unchecked against measurements", "r²SCAN": 189.05, "RPBE": 189.42, "PBEsol": 189.34}, {"member": "BF3", "note": "1s of B in BF3, bonded to 3 F, and to O of the surface; its own record has a doubt; its sort is unchecked against measurements", "r²SCAN": 192.4, "RPBE": 192.59, "PBEsol": 192.4}, {"member": "BCl3", "note": "1s of B in BCl3, bonded to 3 Cl, and to O of the surface; its own record has a doubt; its sort is unchecked against measurements", "r²SCAN": 191.11, "RPBE": 191.32, "PBEsol": 191.22}, {"member": "BMe3", "note": "1s of B in BMe3, bonded to 3 C, and to O of the surface; its sort is unchecked against measurements", "r²SCAN": 187.52, "RPBE": 187.94, "PBEsol": 187.81}], "agreement": {"margin": 0.1, "all methods": {"on_each_member's_sign": {"agree": 4, "disagree": 0}, "on_each_pair's_order": {"agree": 6, "disagree": 0}}, "RPBE against r²SCAN": {"on_each_member's_sign": {"agree": 4, "disagree": 0}, "on_each_pair's_order": {"agree": 6, "disagree": 0}, "mean_difference": 0.297, "mean_absolute_difference_as_percent_of_the_mean_size": 0.2, "mean_absolute_difference_in_changes_between_members_as_percent_of_their_mean_size": 5.1}, "PBEsol against r²SCAN": {"on_each_member's_sign": {"agree": 4, "disagree": 0}, "on_each_pair's_order": {"agree": 6, "disagree": 0}, "mean_difference": 0.172, "mean_absolute_difference_as_percent_of_the_mean_size": 0.1, "mean_absolute_difference_in_changes_between_members_as_percent_of_their_mean_size": 6.3}}}, {"quantity": "shift of the named atom's line from the free molecule's, in eV", "methods_and_checks": ["Plane-wave PAW DFT in VASP 6.6.1, as the difference of total energies with and without a core hole, corrected on a surface for the hole's periodic images. Each functional takes the same structure, which r²SCAN+rVV10 in our DFT code relaxed, mostly from a learned potential's proposal. Each element's binding energies are tied to one measured line, so the functionals' agreement on their size shows little, and it's their changes between members that test them. The runs have a frozen core, and on our test molecules r²SCAN's 2p shifts of Al, Si, P and S were on average 6 to 7% larger than all-electron PySCF's, by up to 0.6 eV, and some metals' were off by as large a share or more. A small shift whose initial- and final-state parts nearly cancel can be off by a larger one. A member with unlike atoms of an element gives the sort that its note names. Unless the quantity names an element, that atom can be of another element from one member to the next, as the one that binds comes first. Outside metals each face has its own zero, its vacuum level, so a change of binding energy between faces includes that of their potentials, and spectra wouldn't show it as it stands. Members can differ in their site and coverage, and their own records have the known errors."], "members": [{"member": "BH3", "note": "1s of B in BH3, bonded to 3 H, and to 3 Ir of the surface; counted from free BH3's B bonded to 3 H; its sort is unchecked against measurements", "r²SCAN": -3.08, "RPBE": -3.33, "PBEsol": -3.12}, {"member": "BF3", "note": "1s of B in BF3, bonded to 3 F, and to O of the surface; counted from free BF3's B bonded to 3 F; its own record has a doubt; its sort is unchecked against measurements", "r²SCAN": -4.8, "RPBE": -4.71, "PBEsol": -4.61}, {"member": "BCl3", "note": "1s of B in BCl3, bonded to 3 Cl, and to O of the surface; counted from free BCl3's B bonded to 3 Cl; its own record has a doubt; its sort is unchecked against measurements", "r²SCAN": -3.15, "RPBE": -3.19, "PBEsol": -3.02}, {"member": "BMe3", "note": "1s of B in BMe3, bonded to 3 C, and to O of the surface; counted from free BMe3's B bonded to 3 C; its sort is unchecked against measurements", "r²SCAN": -2.69, "RPBE": -2.76, "PBEsol": -2.62}], "agreement": {"margin": 0.1, "all methods": {"on_each_member's_sign": {"agree": 4, "disagree": 0}, "on_each_pair's_order": {"agree": 5, "disagree": 0, "too_close_to_tell": 1}}, "RPBE against r²SCAN": {"on_each_member's_sign": {"agree": 4, "disagree": 0}, "on_each_pair's_order": {"agree": 5, "disagree": 0, "too_close_to_tell": 1}, "mean_difference": -0.0675, "mean_absolute_difference_as_percent_of_the_mean_size": 3.3, "mean_absolute_difference_in_changes_between_members_as_percent_of_their_mean_size": 16.4}, "PBEsol against r²SCAN": {"on_each_member's_sign": {"agree": 4, "disagree": 0}, "on_each_pair's_order": {"agree": 5, "disagree": 0, "too_close_to_tell": 1}, "mean_difference": 0.0875, "mean_absolute_difference_as_percent_of_the_mean_size": 3.1, "mean_absolute_difference_in_changes_between_members_as_percent_of_their_mean_size": 11.7}}}, {"quantity": "shift from the substrate's own line, of a surface atom that the species has changed, in eV", "methods_and_checks": ["Plane-wave PAW DFT in VASP 6.6.1, as the difference of total energies with and without a core hole, corrected on a surface for the hole's periodic images. Each functional takes the same structure, which r²SCAN+rVV10 in our DFT code relaxed, mostly from a learned potential's proposal. Each element's binding energies are tied to one measured line, so the functionals' agreement on their size shows little, and it's their changes between members that test them. The runs have a frozen core, and on our test molecules r²SCAN's 2p shifts of Al, Si, P and S were on average 6 to 7% larger than all-electron PySCF's, by up to 0.6 eV, and some metals' were off by as large a share or more. A small shift whose initial- and final-state parts nearly cancel can be off by a larger one. A member with unlike atoms of an element gives the sort that its note names. Unless the quantity names an element, that atom can be of another element from one member to the next, as the one that binds comes first. Outside metals each face has its own zero, its vacuum level, so a change of binding energy between faces includes that of their potentials, and spectra wouldn't show it as it stands. Members can differ in their site and coverage, and their own records have the known errors."], "members": [{"member": "BH3", "note": "4f7/2 of surface Ir bonded to O and 9 Ir, and to B of the species; its sort is unchecked against measurements", "r²SCAN": 0.07, "RPBE": 0.06, "PBEsol": 0.05}, {"member": "BF3", "note": "4f7/2 of surface Ir bonded to 9 Ir, and to F of the species; its own record has a doubt; its sort is unchecked against measurements", "r²SCAN": -0.3, "RPBE": -0.3, "PBEsol": -0.28}, {"member": "BCl3", "note": "4f7/2 of surface Ir bonded to 9 Ir, and to Cl of the species; its own record has a doubt; its sort is unchecked against measurements", "r²SCAN": -0.31, "RPBE": -0.3, "PBEsol": -0.29}], "agreement": {"margin": 0.1, "all methods": {"on_each_member's_sign": {"agree": 2, "disagree": 0, "too_close_to_tell": 1}, "on_each_pair's_order": {"agree": 2, "disagree": 0, "too_close_to_tell": 1}}, "RPBE against r²SCAN": {"on_each_member's_sign": {"agree": 2, "disagree": 0, "too_close_to_tell": 1}, "on_each_pair's_order": {"agree": 2, "disagree": 0, "too_close_to_tell": 1}, "mean_difference": 0.0, "mean_absolute_difference_as_percent_of_the_mean_size": 2.9, "mean_absolute_difference_in_changes_between_members_as_percent_of_their_mean_size": 5.3}, "PBEsol against r²SCAN": {"on_each_member's_sign": {"agree": 2, "disagree": 0, "too_close_to_tell": 1}, "on_each_pair's_order": {"agree": 2, "disagree": 0, "too_close_to_tell": 1}, "mean_difference": 0.00667, "mean_absolute_difference_as_percent_of_the_mean_size": 8.8, "mean_absolute_difference_in_changes_between_members_as_percent_of_their_mean_size": 10.5}}}]}